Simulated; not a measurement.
{"formula": "HfAu6In", "space_group": "C2/m", "property": "Mössbauer parameters", "of": {"nucleus": "197Au"}, "method": {"name": "r²SCAN", "program": "dft", "known_error": "Those of linear gold(I) were 11 to 38% too small, and those of square-planar gold(III) up to 1.9 mm/s off, most of all where the measured one is near zero."}, "notes": ["Spin–orbit coupling is left out, which can move the gradients at and beside Hf, Au and In. In our tests it moved some heavy elements' by next to nothing, and Bi's in Bi₂Se₃ by over half.", "Where the asymmetry is near 1, the signs and Vzz's axis say little."], "values": {"sites": {"Au1": {"isomer_shift_mm_per_s": null, "quadrupole_splitting_mm_per_s": 0.64, "Vzz_1e21_V_per_m2": 6.06, "asymmetry": 0.14, "Vzz_axis": "at 18° to its shortest bond (to Hf)"}, "Au2": {"isomer_shift_mm_per_s": null, "quadrupole_splitting_mm_per_s": -0.39, "Vzz_1e21_V_per_m2": -3.25, "asymmetry": 0.9, "Vzz_axis": "towards a neighbouring Au"}, "Au3": {"isomer_shift_mm_per_s": null, "quadrupole_splitting_mm_per_s": -0.62, "Vzz_1e21_V_per_m2": -5.74, "asymmetry": 0.37, "Vzz_axis": "along a"}}}, "structure": {"cell": {"a": 9.261, "b": 4.183, "c": 8.341, "beta": 115.74}, "sites": [["Hf", "2a", 0, 0, 0], ["Au", "4i", 0.2454, 0, 0.366], ["Au", "4i", 0.2545, 0, 0.8822], ["Au", "4i", 0.4971, 0, 0.7518], ["In", "2c", 0, 0, 0.5]], "relaxed_in": "r²SCAN", "starting_structure": "a calculated one from the Alexandria database"}, "ground_state": {"method": "r²SCAN", "program": "dft", "energy_above_hull_meV_per_atom": 30, "magnetic_order": "none"}, "notes_on_the_results": {"notes": ["The parameters are for atoms at rest. Velocities are for the γ ray of 77.3 keV. The splitting has the sign of eQVzz, for the ground level's tabulated quadrupole moment Q of +547 mb (Stone, IAEA, INDC(NDS)-0833, 2021). A site's number counts its element's sites in the structure's order.", "At Au1 the isomer shift comes out as +1.03 mm/s.", "At Au2 the isomer shift comes out as +1.95 mm/s.", "At Au3 the isomer shift comes out as +1.44 mm/s.", "By Löwdin's projections in the DFT code, Au1's d orbitals hold 9.70 electrons, and dxy + dx²−y² − (dxz + dyz)/2 − dz² is +0.02, with z along the axis of Vzz; Au2's d orbitals hold 9.63 electrons, and dxy + dx²−y² − (dxz + dyz)/2 − dz² is +0.02, with z along the axis of Vzz; Au3's d orbitals hold 9.66 electrons, and dxy + dx²−y² − (dxz + dyz)/2 − dz² is −0.03, with z along the axis of Vzz. These counts move charge from anions to cations, so they compare only between sites with like neighbours, and to about 0.03 electron. A positive imbalance makes Vzz more positive, but uneven p orbitals, which aren't counted, often outweigh it.", "The isomer shift is against a source in Pt, from the density at the nucleus by a straight line that is fitted to the measured shifts of 12 sites. It misses those by nearly a fifth of their range, so the shift isn't given as a value."]}, "run_times": {"this_property": ["r²SCAN single point with electric field gradients (8 atoms, 2,880 k-points): 70 s on 16 vCPUs (Intel Xeon).", "r²SCAN single point with electric field gradients on a coarser k-mesh as a check (8 atoms, 1,344 k-points): 64 s on 4 vCPUs (Intel Xeon).", "r²SCAN single point (8 atoms, 576 k-points): 18 s on 16 vCPUs (AMD EPYC).", "Together these used 28 vCPU-minutes."]}}